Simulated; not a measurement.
{"formula": "Cu3InTiTe4", "space_group": "P2_1/m", "property": "Bader charges", "method": {"name": "r²SCAN+rVV10, with Bader's analysis of the density", "program": "our DFT code", "known_error": "In our tests on over 100 crystals, our DFT code's and VASP's mean charges of an element differed by 0.01 e in the median, and by about 0.3 e at most, in perchlorates, where our DFT code's match a calculation with all the electrons."}, "notes": ["Sites are numbered by element in the order of the structure's list, and are given only where an element's atoms differ by 0.05 e or more.", "A Bader charge is not an oxidation state: in a salt it's usually smaller, and in an alloy it also counts how the atoms share the space.", "Our own script averages the atoms' charges, and gives any maximum of the density on a bond between two like atoms of a non-metal or metalloid to those atoms.", "The values leave out spin–orbit coupling.", "The remaining notes are on the crystal's structure and ground state.", "r²SCAN+rVV10 puts Cu's and Ag's filled d levels too high, so such a compound's gap is typically 0.6 to 1.1 eV too narrow, and can close."], "values": {"mean_charges_e": {"Cu": 0.14, "In": 0.62, "Ti": 1.44, "Te": -0.62}, "charges_of_unlike_sites_e": {"Te1": -0.79, "Te2": -0.57, "Te3": -0.57}, "mean_basin_volumes_Å3": {"Cu": 14.7, "In": 33.4, "Ti": 11.6, "Te": 36.5}}, "structure": {"cell": {"a": 5.996, "b": 8.028, "c": 10.126, "beta": 105.12}, "sites": [["Cu", "2e", 0.1653, 0.25, 0.3146], ["Cu", "4f", 0.2123, 0.009, 0.4991], ["In", "2e", 0.7214, 0.25, 0.9084], ["Ti", "2e", 0.6513, 0.25, 0.2905], ["Te", "2e", 0.2944, 0.25, 0.0847], ["Te", "2e", 0.5326, 0.25, 0.5273], ["Te", "4f", 0.1049, 0.0146, 0.7305]], "relaxed_in": "r²SCAN+rVV10", "starting_structure": "a calculated one from the Open Quantum Materials Database"}, "ground_state": {"method": "r²SCAN+rVV10", "program": "our DFT code", "energy_above_hull_meV_per_atom": 125, "magnetic_order": "none"}, "run_times": {"this_property": ["Our DFT code, r²SCAN+rVV10 single point with Bader charges (18 atoms, 90 k-points): 31 s on 16 vCPUs (AMD EPYC)."]}}